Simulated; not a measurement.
{"formula": "La2YFeSn", "space_group": "P4/mmm", "property": "orbital make-up of the electronic states", "method": {"name": "r²SCAN, with Löwdin's projections of the states", "program": "our DFT code", "known_error": "In our tests on 61 crystals, our DFT code and VASP agreed within 0.05 eV on a centre and 1 point on a share nine times in ten, but another choice of orbitals often changes a share by 10 to 60% of itself, and typically moves a centre by 0.1 eV, or by 0.3 for an early metal's d and 0.7 for a metal's p."}, "notes": ["Our DFT code projects the states on free atoms' orbitals, made orthogonal by Löwdin's method, and our own script averages over energy, so counts and shares are approximate.", "A shell's centre is the mean energy of the middle 80% of its filled states, over all its element's atoms, and its marks are the means around their 10% and 90% points. Its count includes its share of the bonds, so a formally empty shell has one too.", "Energies are from the Fermi level, and states are counted down to −12 eV, or −17 for La 5d, Y 4d, Sn 5s and Sn 5p. A shell may have gaps between its marks, so its centre is a mean and needn't be a level. Weight in a distant band can pull a mark far out, and the centre too.", "Densities of states are of both spins, and are converged to about 5%, except beside narrow peaks and in dips. Those at the Fermi level are averaged over about 0.1 eV, so beside a steep edge they take in its tail.", "The rest of the states lies in shells that aren't named, such as most elements' outer s, or in no orbital, as between the atoms. Most metals' empty p shells aren't projected on, so their neighbours' counts and shares take in part of that weight.", "The d shells of La and Y are wide enough to take in part of the neighbours' states, so their weight in the filled states and at the Fermi level can be too high.", "The f shell of La is empty in the free atom, so its count is mixed in from other states, and its weight in the filled states and at the Fermi level depends much on the projection.", "These states are calculated without spin–orbit coupling, which would split Sn 5p.", "The remaining notes are on the crystal's structure and ground state.", "r²SCAN puts the magnetic metals Cr, Fe and Co too low in energy beside many of their compounds, so one that has been made can seem unstable, most of all where that element is among its competing phases."], "caution": "The crystal's structure or ground state is in some doubt; see the notes after the results.", "values": {"filled_shells": {"La 5d": {"electrons_per_atom": 2.4, "centre_eV": -1.85, "lower_mark_eV": -3.8, "upper_mark_eV": -0.4}, "La 4f": {"electrons_per_atom": 0.3, "centre_eV": -1.14, "lower_mark_eV": -2.2, "upper_mark_eV": -0.2}, "Y 4d": {"electrons_per_atom": 1.8, "centre_eV": -1.58, "lower_mark_eV": -4.2, "upper_mark_eV": -0.5}, "Fe 3d": {"electrons_per_atom": 7.0, "centre_eV": -1.67, "lower_mark_eV": -2.5, "upper_mark_eV": -0.7}, "Sn 5s": {"electrons_per_atom": 1.4, "centre_eV": -6.76, "lower_mark_eV": -7.0, "upper_mark_eV": -6.2}, "Sn 5p": {"electrons_per_atom": 3.2, "centre_eV": -1.43, "lower_mark_eV": -2.6, "upper_mark_eV": -0.6}}, "states_at_the_fermi_level_per_eV_per_atom": 0.56, "mean_states_per_eV_per_atom_in_ranges_from_the_fermi_level": {"−1.5 to 0 eV": 1.1, "−0.3 to 0 eV": 0.6, "0 to 0.3 eV": 0.56, "0 to 1.5 eV": 0.7}, "shares_at_the_fermi_level_percent": {"La 5d": 38, "Fe 3d": 21, "Y 4d": 12, "La 4f": 9, "Sn 5p": 8, "the rest": 13}, "states_at_the_fermi_level_per_eV_per_atom_of_its_element": {"La 5d": 0.53, "La 4f": 0.12, "Y 4d": 0.34, "Fe 3d": 0.58, "Sn 5s": 0.006, "Sn 5p": 0.23}}, "structure": {"cell": {"a": 5.037, "c": 5.433}, "sites": [["La", "2e", 0, 0.5, 0.5], ["Y", "1a", 0, 0, 0], ["Fe", "1b", 0, 0, 0.5], ["Sn", "1c", 0.5, 0.5, 0]], "relaxed_in": "r²SCAN", "starting_structure": "a calculated one from the Alexandria database"}, "ground_state": {"method": "r²SCAN", "program": "our DFT code", "energy_above_hull_meV_per_atom": 185, "magnetic_order": "antiferromagnetic", "kind_of_order_is_decided_in_this_method": false}, "notes_on_the_results": {"notes": ["Within 1.5 eV of the Fermi level the density of states, per eV and atom and averaged over about 0.1 eV, is highest (1.73) at −1.40 eV. It stays above half of that from −2.58 to −0.58 eV, which reaches beyond those 1.5 eV. Within 1.5 eV of the Fermi level it is lowest (0.53) at +0.10 eV.", "The remaining notes are on the crystal's structure and ground state.", "The magnetic order is undecided, since the lowest states are too close to rank with confidence. DFT often gives a metal weak moments that the real one lacks, so this one's may not be real."]}, "run_times": {"this_property": ["Our DFT code, r²SCAN single point with density of states (10 atoms, 7×7×7 k-mesh, 12×12×12 k-mesh for the density of states, spin-polarised): 83 s on 16 vCPUs (Intel Xeon)."]}}